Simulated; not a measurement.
{"material": "amorphous ZnSnO₃", "defect": "interstitial Cu", "method": "These results are calculated by density functional theory, in the hybrid HSE06 unless a key names another functional. The film is modelled by 6 periodic cells, with no surface, which were chosen from 8 for a low energy and a wide gap. First the learned potential PET-MAD-S 1.6 quenched them from the melt at about 60 K/ps, with springs to keep hot anions from pairing. r²SCAN then aged each by keeping whichever of over 100 local disturbances lowered it, and r²SCAN+rVV10 relaxed it to zero stress. Plain r²SCAN then relaxed its atoms once more. Each site is a random hollow of a cell. The film only relaxes about the defect, and isn't melted or annealed with it, so an impurity that was there during growth may be bonded otherwise. The search can move the defect by a bond or more, and to another place at each charge. Our plane-wave PAW DFT code relaxed each charge at fixed volume and spin, first in r²SCAN (500 eV) from distorted starts and from the neighbouring charges' structures, and then in HSE06 (450 eV) from the best of those, at the k-point (¼, ¼, ¼), with Γ too for the band edges. Spin–orbit coupling and zero-point motion are left out. Charged cells have Kumagai and Oba's correction, and vertical levels that of Gake et al., both in our own code, with the film's dielectric constants from perturbation theory in r²SCAN, at Γ in one to three of its cells.", "known_error": "In our tests, mostly on vacancies, H and main-group guests in oxides and nitrides, a site's thermodynamic level in HSE06 moved by 0.05 eV in VASP at the same structures (root mean square), by 0.2 in a cell four times as large, and by 0.2 with 60% more starts, which moved a mean of six sites by 0.1. Most hardly moved, and a few by 1 eV or more. Those starts moved HSE06's vertical levels by 0.4 eV, and formation energies in both HSE06 and r²SCAN by 0.2, apart from two sites in Si₃N₄. Where we compared them, HSE06's gaps of such cells lay from about 1.5 eV under measured ones (SiO₂ and AlN) to about 1 over (Nb₂O₅), so whether a level near an edge is in a real film's gap isn't settled.", "check_against_measurements": "In HSE06, eleven vertical levels in amorphous oxides were 0.9 eV from measured absorption, photoemission and detrapping energies (root mean square), which misses our bar of 0.6, though an absorption also has the attraction that these leave out. The error in a change was 1.2 eV, against 2.1 for predicting none. HSE06's thermodynamic levels in two silicate glasses failed against redox potentials in melts: under 80% of pairs were in order, and changes were worse than predicting none. A melt compensates each charge and these cells don't, and the errors follow the defect's charge, by about 1 eV for each unit.", "definitions": "A level is the Fermi level at which two relaxed charges are equal in energy, whatever barrier lies between them. A vertical level keeps the atoms of its first charge, and has no attraction between electron and hole. Each method's edges are its own highest filled and lowest empty levels of the same cell with nothing added. They can be tail states, and they and the film's own traps can lie on the miscoordinated atoms that a fast quench leaves. U is the level at which a charge gains an electron less that at which it loses one. It is given only at sites where every carrier is on or beside the defect, and the spin on the Cu changes in both steps with no bond between anions made or broken, so its mean needn't be the difference of the mean levels. A carrier counts as spread if under about half of it lies in a sphere of 15 atoms' volume. So small a cell can't hold a shallow, hydrogen-like state. A state with no unpaired electron is spin-restricted. Each method has its own state of each charge, which is the lowest that it found, except that one with a spread carrier has to be 0.7 eV lower to count, and one with a carrier trapped elsewhere 0.5 eV. Charges that weren't tried can be lower, as the film itself can trap further carriers. A bond is any contact within 0.45 Å of the covalent radii's sum that no third atom bridges at over 80°. Formation energies have the Fermi level at the method's own valence edge, and exchange atoms with fcc Cu. They leave out what the glass itself gained, where undoing the defect shows a gain. If the Cu held all the change, its formal valence would be the charge.", "charges_tried": ["+3", "+2", "+1", "0", "−1"], "sites": 6, "levels": [{"charges": "+3/+2", "above_valence_edge_in_hse06_ev": {"mean": 0.24, "standard_deviation": 0.18, "sites": 6}, "below_conduction_edge_in_hse06_ev": {"mean": 2.27, "standard_deviation": 0.21, "sites": 6}, "above_valence_edge_by_site_in_hse06_ev": [0.51, 0.17, 0.09, 0.02, 0.27, 0.36], "above_valence_edge_in_r2scan_ev": {"mean": -0.06, "standard_deviation": 0.15, "sites": 6}, "notes_on_hse06": ["At 1 of the 6 sites the spin changes on the atoms beside the Cu, and hardly on the Cu itself."]}, {"charges": "+2/+1", "above_valence_edge_in_hse06_ev": {"mean": 2.13, "standard_deviation": 0.23, "sites": 6}, "below_conduction_edge_in_hse06_ev": {"mean": 0.37, "standard_deviation": 0.17, "sites": 6}, "above_valence_edge_by_site_in_hse06_ev": [1.87, 2.14, 2.21, 1.88, 2.21, 2.49], "above_valence_edge_in_r2scan_ev": {"mean": 1.16, "standard_deviation": 0.21, "sites": 6}}, {"charges": "+1/0", "above_valence_edge_in_hse06_ev": {"mean": 3.13, "sites": 1}, "below_conduction_edge_in_hse06_ev": {"mean": -0.69, "sites": 1}, "above_valence_edge_by_site_in_hse06_ev": [null, null, null, null, 3.13, null], "above_valence_edge_in_r2scan_ev": {"mean": 2.07, "sites": 1}, "notes_on_hse06": ["At 5 of the 6 sites there is no value, as a carrier is spread over the cell at charge 0.", "At 1 of the 6 sites it lies above the conduction edge, so charge 0 is at best metastable."]}, {"charges": "0/−1", "above_valence_edge_in_hse06_ev": {"mean": 2.72, "sites": 1}, "below_conduction_edge_in_hse06_ev": {"mean": -0.28, "sites": 1}, "above_valence_edge_by_site_in_hse06_ev": [null, null, null, null, 2.72, null], "above_valence_edge_in_r2scan_ev": {"mean": 1.81, "sites": 1}, "notes_on_hse06": ["At 5 of the 6 sites there is no value, as a carrier is spread over the cell at charge 0 and −1.", "At 1 of the 6 sites it lies above the conduction edge, so charge −1 is at best metastable."]}, {"charges": "+1/−1", "above_valence_edge_in_hse06_ev": {"mean": 2.93, "sites": 1}, "below_conduction_edge_in_hse06_ev": {"mean": -0.49, "sites": 1}, "above_valence_edge_by_site_in_hse06_ev": [null, null, null, null, 2.93, null], "above_valence_edge_in_r2scan_ev": {"mean": 1.94, "sites": 1}, "notes_on_hse06": ["At 5 of the 6 sites there is no value, as a carrier is spread over the cell at charge −1.", "At 1 of the 6 sites it lies above the conduction edge, so charge −1 is at best metastable."]}], "vertical_levels": [{"from_charge": "+3", "to_charge": "+2", "above_valence_edge_in_hse06_ev": {"mean": 1.43, "standard_deviation": 0.32, "sites": 6}, "below_conduction_edge_in_hse06_ev": {"mean": 1.07, "standard_deviation": 0.37, "sites": 6}, "above_valence_edge_by_site_in_hse06_ev": [2.04, 1.44, 1.09, 1.27, 1.37, 1.37]}, {"from_charge": "+2", "to_charge": "+3", "above_valence_edge_in_hse06_ev": {"mean": -0.63, "standard_deviation": 0.15, "sites": 3}, "below_conduction_edge_in_hse06_ev": {"mean": 3.15, "standard_deviation": 0.07, "sites": 3}, "above_valence_edge_by_site_in_hse06_ev": [-0.69, null, -0.73, null, null, -0.46], "notes_on_hse06": ["At 3 of the 6 sites it lies within the valence band.", "At 3 of the 6 sites there is no value, as a carrier lay away from the defect, the orbital nearest the gap wasn't the defect's, the changed state wasn't found on it, or a calculation failed. The mean leaves such sites out."]}, {"from_charge": "+2", "to_charge": "+1", "above_valence_edge_in_hse06_ev": {"mean": 3.06, "sites": 1}, "below_conduction_edge_in_hse06_ev": {"mean": -0.57, "sites": 1}, "above_valence_edge_by_site_in_hse06_ev": [null, null, null, 3.06, null, null], "notes_on_hse06": ["At 5 of the 6 sites there is no value, as a carrier lay away from the defect, the orbital nearest the gap wasn't the defect's, the changed state wasn't found on it, or a calculation failed. The mean leaves such sites out.", "At 1 of the 6 sites it lies within the conduction band."]}, {"from_charge": "+1", "to_charge": "+2", "above_valence_edge_in_hse06_ev": {"mean": 0.6, "standard_deviation": 0.11, "sites": 6}, "below_conduction_edge_in_hse06_ev": {"mean": 1.9, "standard_deviation": 0.14, "sites": 6}, "above_valence_edge_by_site_in_hse06_ev": [0.41, 0.67, 0.66, 0.65, 0.68, 0.53]}, {"from_charge": "0", "to_charge": "+1", "above_valence_edge_in_hse06_ev": {"mean": 1.41, "sites": 1}, "below_conduction_edge_in_hse06_ev": {"mean": 1.03, "sites": 1}, "above_valence_edge_by_site_in_hse06_ev": [null, null, null, null, 1.41, null], "notes_on_hse06": ["At 5 of the 6 sites there is no value, as a carrier lay away from the defect, the orbital nearest the gap wasn't the defect's, the changed state wasn't found on it, or a calculation failed. The mean leaves such sites out."]}, {"from_charge": "−1", "to_charge": "0", "above_valence_edge_in_hse06_ev": {"mean": 1.69, "sites": 1}, "below_conduction_edge_in_hse06_ev": {"mean": 0.75, "sites": 1}, "above_valence_edge_by_site_in_hse06_ev": [null, null, null, null, 1.69, null], "notes_on_hse06": ["At 5 of the 6 sites there is no value, as a carrier lay away from the defect, the orbital nearest the gap wasn't the defect's, the changed state wasn't found on it, or a calculation failed. The mean leaves such sites out."]}], "u_by_charge_in_hse06_ev": {"+2": {"mean": 2.0, "standard_deviation": 0.12, "sites": 5}, "+1": {"mean": 0.92, "sites": 1}, "0": {"mean": -0.41, "sites": 1}}, "states_in_hse06": [{"charge": "+3", "sites_by_where_its_carriers_lie": {"on or beside the defect": 6}, "sites_where_it_is_the_lowest_of_the_charges_tried_somewhere_in_the_gap": 6, "sites_by_unpaired_electrons": {"2": 3, "0": 3}, "sites_by_element_with_most_spin": {"Cu": 2, "O": 1}, "spin_on_the_added_Cu_where_the_state_has_unpaired_electrons": {"mean": 0.9, "standard_deviation": 0.16, "sites": 3}, "bonds_of_the_added_Cu": {"O": {"mean_number": 4.3, "mean_length_angstrom": 1.9}}, "formation_energy_in_r2scan_ev": {"mean": -1.7, "standard_deviation": 0.59, "sites": 6}}, {"charge": "+2", "sites_by_where_its_carriers_lie": {"on or beside the defect": 6}, "sites_where_it_is_the_lowest_of_the_charges_tried_somewhere_in_the_gap": 6, "sites_by_unpaired_electrons": {"1": 6}, "sites_by_element_with_most_spin": {"Cu": 6}, "spin_on_the_added_Cu_where_the_state_has_unpaired_electrons": {"mean": 0.71, "standard_deviation": 0.03, "sites": 6}, "bonds_of_the_added_Cu": {"O": {"mean_number": 4.3, "mean_length_angstrom": 2.0}}, "formation_energy_in_r2scan_ev": {"mean": -1.77, "standard_deviation": 0.5, "sites": 6}}, {"charge": "+1", "sites_by_where_its_carriers_lie": {"on or beside the defect": 6}, "sites_where_it_is_the_lowest_of_the_charges_tried_somewhere_in_the_gap": 6, "sites_by_unpaired_electrons": {"0": 6}, "bonds_of_the_added_Cu": {"O": {"mean_number": 2.8, "mean_length_angstrom": 2.03}, "Zn": {"mean_number": 0.8, "mean_length_angstrom": 2.57}}, "formation_energy_in_r2scan_ev": {"mean": -0.61, "standard_deviation": 0.35, "sites": 6}}, {"charge": "0", "sites_by_where_its_carriers_lie": {"some spread over the cell": 5, "on or beside the defect": 1}, "sites_where_it_is_the_lowest_of_the_charges_tried_somewhere_in_the_gap": 0, "sites_by_unpaired_electrons": {"1": 1}, "sites_by_element_with_most_spin": {"Cu": 1}, "spin_on_the_added_Cu_where_the_state_has_unpaired_electrons": {"mean": 0.32, "sites": 1}, "bonds_of_the_added_Cu": {"O": {"mean_number": 2.0, "mean_length_angstrom": 1.88}, "Sn": {"mean_number": 1.0, "mean_length_angstrom": 2.54}}, "formation_energy_in_r2scan_ev": {"mean": 1.56, "sites": 1}}, {"charge": "−1", "sites_by_where_its_carriers_lie": {"some spread over the cell": 5, "on or beside the defect": 1}, "sites_where_it_is_the_lowest_of_the_charges_tried_somewhere_in_the_gap": 0, "sites_by_unpaired_electrons": {"0": 1}, "bonds_of_the_added_Cu": {"O": {"mean_number": 2.0, "mean_length_angstrom": 1.91}, "Sn": {"mean_number": 1.0, "mean_length_angstrom": 2.7}}, "formation_energy_in_r2scan_ev": {"mean": 3.37, "sites": 1}}], "film": {"cells": 6, "atoms_in_a_cell": {"O": 63, "Sn": 21, "Zn": 21}, "atoms_of_all_its_cells_by_number_of_bonds_in_r2scan": {"O": {"2": 3, "3": 251, "4": 124}, "Sn": {"4": 1, "5": 35, "6": 90}, "Zn": {"3": 5, "4": 87, "5": 31, "6": 3}}, "density_in_r2scan_rvv10_g_per_cm3": 6.31, "static_dielectric_constant_in_r2scan": 15.21, "electronic_dielectric_constant_in_r2scan": 4.31, "gap_in_hse06_ev": 2.5, "gap_in_r2scan_ev": 1.29, "cells_found_to_trap_one_hole_stably_with_nothing_added_in_hse06": "6 of 6", "level_of_that_hole_above_valence_edge_in_hse06_ev": {"mean": 0.72, "standard_deviation": 0.16, "sites": 6}, "cells_found_to_trap_one_electron_stably_with_nothing_added_in_hse06": "0 of 6"}, "run_times": ["a batch of r²SCAN relaxations in our DFT code, 196 runs (105 to 106 atoms): 14 to 1,133 s each on 16 vCPUs (AMD EPYC, Intel Xeon).", "a batch of r²SCAN single points in our DFT code, 6 runs (105 atoms): 11 to 14 s each on 16 vCPUs (AMD EPYC).", "a batch of HSE06 relaxations in our DFT code, 50 runs (105 to 106 atoms): 85 to 1,411 s each on 16 vCPUs (AMD EPYC).", "a batch of HSE06 single points in our DFT code, 12 runs (105 to 106 atoms): 33 to 1,015 s each on 16 vCPUs (AMD EPYC, Intel Xeon)."]}